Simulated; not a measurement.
{"formula": "BaDy2CoO5", "space_group": "Immm", "property": "electric field gradients and quadrupole couplings", "method": {"name": "r²SCAN+U (U = 2.3 eV on Co)", "program": "our DFT code", "known_error": "In our tests on 74 crystals, none a known magnet or with a U, 83 quadrupole couplings lay typically 10% from the measured ones, but small ones can be far off, and in four salts with nearly degenerate d orbitals Fe's Mössbauer splittings were mostly 1.6 to 3 times too large."}, "notes": ["The gradients are for atoms at rest. Vzz is the tensor's principal value of largest size. A coupling is the size of eQVzz/h, for the isotope's tabulated quadrupole moment Q (Stone, IAEA, INDC(NDS)-0833, 2021). A site's number counts its element's sites in the structure's order.", "The gradients are those of the magnetic state, whose order, uneven filling of the orbitals or slight distortion can give a site a gradient or an asymmetry that the structure's symmetry forbids. Where it makes a site's atoms differ, the largest is given. An NQR line leaves out the hyperfine field of that order, which would split it.", "Any hyperfine field from the 4f moments of Dy is left out.", "The remaining notes are on the crystal's structure and ground state.", "A real form can lie above another if it is made at high pressure or temperature. DFT can also misrank two forms, as r²SCAN puts rutile above anatase, and hcp Co above bcc.", "Dy is calculated as trivalent, with its 4f electrons held in the core, so their moment and levels are left out. Its PAW file is pslibrary's, regenerated with an added f projector that was set by agreement with VASP.", "In our tests on oxides, the gap in r²SCAN with a U missed measured ones by 0.5 eV on average, and was about as often too wide as too narrow.", "r²SCAN+U can choose the wrong magnetic order, or give one to a crystal that really has none."], "caution": "Some of these results are doubtful; see the notes after them.", "structure": {"cell": {"a": 3.747, "b": 5.772, "c": 11.476}, "sites": [["Ba", "2a", 0, 0, 0], ["Dy", "4j", 0.5, 0, 0.2965], ["Co", "2c", 0.5, 0.5, 0], ["O", "2d", 0.5, 0, 0.5], ["O", "8l", 0, 0.241, 0.3491]], "relaxed_in": "r²SCAN+U (U = 2.3 eV on Co)", "starting_structure": "a measured one from the Crystallography Open Database"}, "values": {"sites": {"Ba": {"Vzz_1e21_V_per_m2": -9.81, "asymmetry": 0.49, "isotope": "137Ba", "quadrupole_coupling_size_MHz": 56.0, "highest_NQR_line_MHz": 29.1}, "Dy": {"Vzz_1e21_V_per_m2": null}, "Co": {"Vzz_1e21_V_per_m2": 13.1, "asymmetry": 0.19, "Vzz_axis": "along b", "isotope": "59Co", "quadrupole_coupling_size_MHz": 133, "highest_NQR_line_MHz": 28.5}, "O1": {"Vzz_1e21_V_per_m2": -3.78, "asymmetry": 0.86, "isotope": "17O", "quadrupole_coupling_size_MHz": 2.34, "highest_NQR_line_MHz": 0.634}, "O2": {"Vzz_1e21_V_per_m2": -1.32, "asymmetry": 0.21, "isotope": "17O", "quadrupole_coupling_size_MHz": 0.815, "highest_NQR_line_MHz": 0.242}}}, "ground_state": {"method": "r²SCAN+U", "program": "our DFT code", "energy_above_hull_meV_per_atom": 12, "magnetic_order_without_4f_moments": "antiferromagnetic"}, "notes_on_the_results": {"notes": ["In 10²¹ V/m², Vzz comes out as −11.1 (asymmetry 0.68) at Dy. That isn't given as a value, since the 4f electrons are frozen as a round shell, which leaves out their own gradient.", "By Löwdin's projections, Co's d orbitals hold 7.27 electrons, and dxy + dx²−y² − (dxz + dyz)/2 − dz² is +0.18, with z along the axis of Vzz. These counts move charge from anions to cations, so they compare only between sites with like neighbours, and to about 0.03 electron. A positive imbalance makes Vzz more positive, but uneven p orbitals, which aren't counted, often outweigh it.", "Where the asymmetry is near 1, Vzz's sign and axis say little.", "The remaining notes are on the crystal's structure and ground state.", "The crystal lies 12 meV per atom above another structure of this formula, one from the Materials Project in space group Pnma.", "The electrons with a U may settle in several states, and this is the lowest that a search found in this cell."]}, "run_times": {"this_property": ["Our DFT code, r²SCAN+U single point with electric field gradients (18 atoms, 180 k-points, spin-polarised): 20 s on 16 vCPUs (AMD EPYC).", "Our DFT code, r²SCAN+U single point (18 atoms, 180 k-points, spin-polarised): 24 s on 16 vCPUs (AMD EPYC).", "Together these used 12 vCPU-minutes."]}}